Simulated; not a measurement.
{"formula": "Sc2Pt4Ga3", "space_group": "C2/m", "property": "electric field gradients and quadrupole couplings", "method": {"name": "r²SCAN", "program": "dft", "known_error": "These runs use's own PAW data, which differ from the ground state's."}, "notes": ["The gradients are for atoms at rest. Vzz is the tensor's principal value of largest size. A coupling is the size of eQVzz/h, for the isotope's tabulated quadrupole moment Q (Stone, IAEA, INDC(NDS)-0833, 2021). A site's number counts its element's sites in the structure's order.", "Spin–orbit coupling is left out, which can move the gradients at and beside Pt. In our tests it moved some heavy elements' by next to nothing, and Bi's in Bi₂Se₃ by over half."], "caution": "Some of these results are doubtful; see the notes after them.", "structure": {"cell": {"a": 8.124, "b": 4.373, "c": 8.816, "beta": 103.19}, "sites": [["Sc", "4i", 0.429, 0, 0.2143], ["Pt", "4i", 0.1272, 0, 0.3043], ["Pt", "4i", 0.2757, 0, 0.8956], ["Ga", "2a", 0, 0, 0], ["Ga", "4i", 0.1849, 0, 0.5912]], "relaxed_in": "r²SCAN", "starting_structure": "a calculated one from the Alexandria database"}, "values": {"sites": {"Sc": {"Vzz_1e21_V_per_m2": 4.81, "asymmetry": 0.01, "isotope": "45Sc", "quadrupole_coupling_size_MHz": 25.6, "highest_NQR_line_MHz": 5.48}, "Pt1": {"Vzz_1e21_V_per_m2": 4.84, "asymmetry": 0.15, "Vzz_axis": "at 79° to its shortest bond (to Ga)"}, "Pt2": {"Vzz_1e21_V_per_m2": 4.41, "asymmetry": 0.57, "Vzz_axis": "at 36° to its shortest bond (to Ga)"}, "Ga1": {"Vzz_1e21_V_per_m2": -4.83, "asymmetry": 0.87, "isotope": "69Ga", "quadrupole_coupling_size_MHz": 20.0, "highest_NQR_line_MHz": 11.2}, "Ga2": {"Vzz_1e21_V_per_m2": -10.9, "asymmetry": 0.26, "isotope": "69Ga", "quadrupole_coupling_size_MHz": 45.1, "highest_NQR_line_MHz": 22.8}}}, "ground_state": {"method": "r²SCAN", "program": "dft", "energy_above_hull_meV_per_atom": 96, "magnetic_order": "none"}, "notes_on_the_results": {"notes": ["By Löwdin's projections in the DFT code, Pt1's d orbitals hold 9.01 electrons, and dxy + dx²−y² − (dxz + dyz)/2 − dz² is −0.03, with z along the axis of Vzz; Pt2's d orbitals hold 9.00 electrons, and dxy + dx²−y² − (dxz + dyz)/2 − dz² is −0.05, with z along the axis of Vzz. These counts move charge from anions to cations, so they compare only between sites with like neighbours, and to about 0.03 electron. A positive imbalance makes Vzz more positive, but uneven p orbitals, which aren't counted, often outweigh it.", "The gradient at Pt1 and Pt2 is what is left of large parts that cancel.", "At Sc, Ga1 and Ga2, a coarser mesh of k-points may change the gradient by up to a quarter, or by 0.04 × 10²¹ V/m² where it is small.", "We haven't compared a gradient at Pt1 and Pt2 with measurement, so the known error doesn't cover it.", "Where the asymmetry is near 1, Vzz's sign and axis say little."]}, "run_times": {"this_property": ["r²SCAN single point with electric field gradients (9 atoms, 2,800 k-points): 55 s on 16 vCPUs (Intel Xeon).", "r²SCAN single point with electric field gradients on a coarser k-mesh as a check (9 atoms, 1,200 k-points): 3.5 min on 4 vCPUs (Intel Xeon).", "r²SCAN single point (9 atoms, 576 k-points): 32 s on 16 vCPUs (Intel Xeon).", "Together these used 37 vCPU-minutes."]}}